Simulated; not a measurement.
{"formula": "InGaSn5", "space_group": "P4/mmm", "property": "relaxed structure and formation energy", "method": {"name": "r²SCAN", "program": "dft", "known_error": "On alloys and other crystals with few anions or none in our tests, it missed measured formation enthalpies by 0.05 eV per atom and volumes by 1.5% on average. Its competing phases and elements may have used any of our builds. Put on one zero, their energies agreed within 0.13 meV per atom in nine of ten, but about one magnetic run in fifty ended in another state."}, "notes": ["A learned potential took the relaxation's first steps, and DFT finished it. No distortion of lower symmetry was looked for, except any that an order of spins or orbitals brings, so the crystal may be unstable against one.", "The values with spin–orbit coupling rest on a further run, with no atom moved. All the others leave it out.", "The hull is built from a list of measured and predicted phases of these elements, in the same method. Most of those were relaxed by a learned potential and then loosely by DFT, which in a few left the potential's cell as it was.", "The states at the Fermi level are averaged over about 0.1 eV.", "A label such as Sn1 counts that element's sites, in the structure's order.", "The formation energy is relative to tetragonal In, α-Ga and grey Sn.", "Our list of phases has no other structure of this formula, so none was compared.", "r²SCAN puts grey tin, the reference for Sn, about 0.1 eV per atom too far below white tin, the metal (against the real difference in Mehl et al., arXiv:2010.07168). So a metal's formation energy can be about 0.1 eV too high for each Sn atom, as our fit to measured intermetallics also finds, with a wide scatter. That changes its energy above the hull only where elemental Sn is a competing phase."], "caution": "Some of these results are doubtful; see the notes after them.", "values": {"formation_energy_eV_per_atom": 0.192, "energy_above_hull_meV_per_atom": 192, "cohesive_energy_eV_per_atom": 2.88, "band_gap_eV": 0.0, "states_at_fermi_level_per_eV_per_atom": 0.49, "unenhanced_sommerfeld_coefficient_mJ_per_K2_per_mol_of_atoms": 1.16, "density_g_per_cm3": 6.89, "volume_Å3_per_atom": 26.79, "magnetic_order": "none", "formation_energy_with_spin_orbit_eV_per_atom": 0.196, "band_gap_with_spin_orbit_eV": 0.0, "states_at_fermi_level_with_spin_orbit_per_eV_per_atom": 0.49, "dimensions_of_bonding": 3, "is_polar": false, "nearest_neighbours_Å": {"Ga–Sn": 2.96, "In–Sn": 3.33}, "neighbours": {"In": "12 Sn (4 at 3.33 and 8 at 3.38 Å) [cuboctahedron]", "Ga": "8 Sn at 2.96 Å [cube]", "Sn1": "4 In at 3.33 Å and 8 Sn at 3.38 Å [cuboctahedron]", "Sn2": "2 Ga at 2.96 Å (105° apart), 7 Sn (4 at 3.33, 2 at 3.38 and 1 at 3.59 Å) and 2 In at 3.38 Å"}, "lowest_mixture_of_other_formulas": [{"formula": "Sn", "share_of_atoms": 0.714}, {"formula": "Ga", "share_of_atoms": 0.143}, {"formula": "In", "share_of_atoms": 0.143}], "energy_above_that_mixture_meV_per_atom": 192}, "structure": {"cell": {"a": 4.715, "c": 8.438}, "sites": [["In", "1a", 0, 0, 0], ["Ga", "1b", 0, 0, 0.5], ["Sn", "1c", 0.5, 0.5, 0], ["Sn", "4i", 0, 0.5, 0.2874]], "relaxed_in": "r²SCAN", "before_relaxation": {"source": "a calculated one from the Alexandria database", "space_group": "P4/mmm", "cell": {"a": 4.692, "c": 8.734}, "sites": [["In", "1a", 0, 0, 0], ["Ga", "1b", 0, 0, 0.5], ["Sn", "1c", 0.5, 0.5, 0], ["Sn", "4i", 0, 0.5, 0.2845]]}}, "notes_on_the_results": {"notes": ["In a separate calculation of its elastic constants at 0 K, a strain lowered the structure's energy, so it came out mechanically unstable. These values are for it undistorted.", "No moments survive from a start with parallel spins."]}, "run_times": {"relaxation_and_ground_state": ["The learned potential PET-MAD, first guess at the structure, which DFT may not use (7 atoms): 11 s on 4 vCPUs (Intel Xeon).", "r²SCAN single point, 3 runs (7 atoms): from 6 s (192 k-points, light settings) to 12 s (75 k-points, spin-polarised) on 4 vCPUs, summing to 25 s.", "r²SCAN relaxation (7 atoms, 192 k-points, 9 steps): 21 s on 4 vCPUs (AMD EPYC).", "r²SCAN relaxation (7 atoms, 486 k-points, 9 steps): 13 s on 16 vCPUs (AMD EPYC).", "r²SCAN single point with band energies (7 atoms, 294 k-points, bands at 126 k-points): 9 s on 4 vCPUs (AMD EPYC).", "r²SCAN single point with density of states (7 atoms, 108 k-points, 864-point k-mesh for the density of states): 10 s on 4 vCPUs (AMD EPYC).", "r²SCAN+SOC single point with density of states (7 atoms, 108 k-points, 864-point k-mesh for the density of states): 12 s on 16 vCPUs (AMD EPYC).", "Together these used 12 vCPU-minutes."]}}